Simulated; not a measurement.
{"formula": "NaSbS2", "space_group": "C2/c", "property": "point defect", "of": {"defect": "Yb on Na's site"}, "method": {"name": "HSE06 supercell at one k-point, with the atoms held where r²SCAN left them after a search in PBEsol, and corrected for its size", "program": "VASP 6.6.1, with our DFT code for the band gap and the permittivities, and pydefect 0.10.1 for the correction", "known_error": "Levels of a 4f shell weren't checked against measurement, but in r²SCAN Eu's lay 1.1 and 2.9 eV nearer the valence band, in two crystals, than an empirical model of spectra puts them."}, "notes": ["Charges from +2 to −1 were calculated, in a supercell of 48 atoms whose images lie 10.8 Å apart. There, at one mean-value k-point, away from Γ, VASP relaxed 14 defect structures with PBEsol, and then, with r²SCAN, the best at each charge that the defect held. A relaxation stops, often at its first step in the second functional, once it is predicted to gain under 4 meV more in the first or 8 meV in the second, and that gain is counted. One that runs out of steps may have up to 50 meV left. The size correction (after Kumagai and Oba) uses a static permittivity of 9 to 54 by axis.", "Only the nearest neighbours are listed, so longer bonds may be left out.", "The remaining notes are on the crystal's structure and ground state.", "The gap in r²SCAN is typically 20 to 30% too narrow, by our tests."], "caution": "Some of these results are doubtful; see the notes after them.", "values": {"host_band_gap_eV": 1.57, "stable_charges": null, "transition_levels": [{"charges": "+2/+1", "above_valence_band_eV": 0.48, "below_conduction_band_eV": 1.09}, {"charges": "+1/-1", "above_valence_band_eV": null, "below_conduction_band_eV": null}]}, "structure": {"cell": {"a": 8.285, "b": 8.328, "c": 6.863, "beta": 124.58}, "sites": [["Na", "4e", 0, 0.1343, 0.25], ["Sb", "4e", 0, 0.6015, 0.25], ["S", "8f", 0.2213, 0.4114, 0.2407]], "relaxed_in": "r²SCAN", "starting_structure": "a measured one from the Crystallography Open Database"}, "ground_state": {"method": "r²SCAN", "program": "our DFT code", "energy_above_hull_meV_per_atom": 0, "magnetic_order": "none"}, "notes_on_the_results": {"notes": ["VASP then ran HSE06 on three of the defect's structures and on the perfect cell, with the atoms held. Those are the states that were stable in r²SCAN or might become so, with any other spin that lay lowest in PBEsol but that neither of the two could hold, and the hybrid hasn't tested any other charge. The valence-band top is the perfect cell's highest level, moved by r²SCAN's step from its k-point to the true top, and the gap of 1.6 eV is HSE06's by our DFT code. These values leave out spin–orbit coupling, which narrows the ground state's gap by 0.05 eV.", "As the Fermi level rises through the gap, the defect's charge seems to go from +2 to +1, then −1. (+2/+1) lies 0.48 eV above the valence-band top and 1.09 eV below the conduction-band bottom. (+1/−1) isn't settled: at a charge of 0, not every starting structure settled in the search for a distortion that traps its electron. Whatever that state's energy, the charges +1 and −1 cross 1.36 eV above the valence-band top and 0.21 eV below the conduction-band bottom, so the donor level is at least that deep. The charge of −1 may not be stable at all, since the state at a charge of 0 may lie lower.", "Counting from the valence-band top, the study from r²SCAN's energies, in the same gap, has (+2/+1) at 0.41 eV; (+1/−1) unsettled at 1.21 eV.", "At a charge of +1, it has 6 S at 2.80 to 2.86 Å, where Na had 6 S at 2.92 to 2.97 Å. At a charge of +2, with one unpaired electron and 97% of the atoms' spin on one Yb, it has 6 S at 2.77 to 2.82 Å, where Na had 6 S at 2.92 to 2.97 Å. At a charge of −1, it has 6 S at 2.79 to 2.87 Å, where Na had 6 S at 2.92 to 2.97 Å.", "At a charge of −1 a carrier has a wide orbital, which in so small a cell gains up to 0.11 eV too much by exchange with itself, so it may be bound that much less.", "Where Yb has a partly filled d or f shell, its levels are less sure, since its structures and spins come from semilocal functionals, and a hybrid too can misplace such a shell. Spin–orbit coupling is left out, though it is strong in the f shell of Yb. Not every starting structure settled in the search for a distortion that traps an electron at a charge of +1, so a lower state at a charge of 0 may have been missed.", "The remaining notes are on the crystal's structure and ground state.", "The crystal's relaxation began in space group P-1 with 8 atoms in the primitive cell, and ended within 0.03 Å of the higher symmetry of space group C2/c."]}, "run_times": {"this_property": ["Our DFT code, r²SCAN single point, 2 runs (8 atoms): 5 s (4×4×4 k-mesh) and 21 s (240 k-points) on 4 vCPUs (Intel Xeon 6975P-C).", "Our DFT code, r²SCAN single point with band energies, 2 runs (8 atoms): 7 s (100 k-points, bands at 4 k-points) and 15 s (4×4×4 k-mesh, bands at 198 k-points) on 4 vCPUs (Intel Xeon 6975P-C).", "Our DFT code, HSE06 single point with band energies (8 atoms, 100 k-points, bands at 2 k-points): 1.7 min on 16 vCPUs (AMD EPYC).", "Our DFT code, r²SCAN DFPT Γ-point phonons, permittivity and Born charges with their ground state (8 atoms, 150 k-points, 448-point k-mesh for the density and further k-points of its own for the field's response): 2.0 min on 16 vCPUs (AMD EPYC).", "pydefect, finite-size charge corrections, 18 runs: 2 to 5 s each on 4 vCPUs, summing to 44 s.", "Its runs, timed or not, include those on the perfect crystal, and the semilocal search for the defect's structures."]}}